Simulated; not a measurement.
{"conductor": "MoP (WC type)", "boundary": "(22-45) twin boundary", "disorientation_deg": 95, "series": ["The resistance of grain boundaries in MoP (WC type): twins by 180° on planes through [1-100]", "The resistance of the (22-45) twin boundary in WC type conductors"], "method": "Landauer transmission at zero bias between two semi-infinite perfect crystals, from plane-wave PAW DFT in our DFT code, in r²SCAN, PBEsol and LAK (the meta-GGA of Lebeda, Aschebrock and Kümmel), all on one structure. The junction's potential comes from a slab of 190 atoms, with about 15 Å or more of each crystal, k-points that span 57 Å or more, Fermi–Dirac occupations at 300 K and no search for lower electronic states. Each crystal's potential comes from a bulk run of its own. The plane waves fade out smoothly around 450 eV in r²SCAN, 300 eV in PBEsol and 570 eV in LAK. The conductance per area, G, is averaged over the electrons' energies at 300 K, with the atoms at rest, and is summed over 244 inequivalent k-points in r²SCAN, on a fixed mesh of 22×22. With G₁ and G₂ the perfect crystals' ballistic conductances, the specific resistance is 1/G − (1/G₁ + 1/G₂)/2, a formula that takes the arriving electrons' directions to be randomised. 1 fΩ m² is 10⁻¹⁵ Ω m². In r²SCAN, PBEsol and LAK we left out the program's second self-consistent run, at 300 K and on refined k-points.", "structure_found_by": "The clean boundary is flat, ordered and at 0 K. 574 trials on interatomic potentials, ranked by the learned potential PET-MAD, proposed its forms, at the crystal's own composition. r²SCAN relaxed the best in a periodic bicrystal, whose boundaries are about 12 Å apart, and this is the lowest that ended soundly, or the simplest that ties with it. It was then set between two perfect crystals at r²SCAN's lattice, which were held at the offset of that bicrystal's grains, and r²SCAN relaxed the 18 Å between them again, in a slab with about 7 Å or more of each.", "tests": "On 15 ordered grain boundaries in 11 conductors, 25 Å of each crystal in the slab changed the resistance by at most 0.5%. Relaxing a region about 10 Å thicker around each of those boundaries changed its resistance by at most 2%. As a second code, SIESTA with TBtrans repeated 200 of our smaller ordered boundaries in PBEsol, on the same structures and by the same formula. Of those, 95 had a guest, and 183 were drawn at random. It gave no result on 2 more. Our DFT code's whole resistance differed from SIESTA's by a median 1.3%, and by at most 20%.", "lab_check": "We found no usable measurement of the resistance of a boundary or fault in such a compound. On elemental metals' clean boundaries this method missed its lab check, as in earlier studies, since real polycrystals resisted up to several times as much.", "results": {"r²SCAN": {"specific_resistance_fOhm_m2": 1.95, "conductance_per_fOhm_m2": 0.298, "perfect_crystal's_ballistic_conductance_per_fOhm_m2": 0.711, "percent_of_channels_reflected": 58.1, "change_in_the_resistance_on_every_other_k_point_percent": 0.0}, "PBEsol": {"specific_resistance_fOhm_m2": 1.88, "conductance_per_fOhm_m2": 0.3073, "perfect_crystal's_ballistic_conductance_per_fOhm_m2": 0.728, "percent_of_channels_reflected": 57.8, "change_in_the_resistance_on_every_other_k_point_percent": 0.1}, "LAK": {"specific_resistance_fOhm_m2": 2.0, "conductance_per_fOhm_m2": 0.2907, "perfect_crystal's_ballistic_conductance_per_fOhm_m2": 0.696, "percent_of_channels_reflected": 58.2, "change_in_the_resistance_on_every_other_k_point_percent": -0.1}}, "range_across_methods_as_percent_of_their_mean": 6.4, "resistivity_that_one_such_boundary_across_a_line_every_10_nm_would_add_uOhm_cm": {"r²SCAN": 19.5, "PBEsol": 18.8, "LAK": 20.0}, "copper_calculated_likewise": {"boundary": "Σ5 (210)[001] symmetric tilt boundary", "specific_resistance_fOhm_m2": {"r²SCAN": 0.142, "PBEsol": 0.14, "LAK": 0.146}, "this_boundary's_over_that": {"r²SCAN": 14, "PBEsol": 13, "LAK": 14}}, "the_boundary": {"about": "In r²SCAN, for the clean boundary in the periodic bicrystal. A bond joins unlike atoms within 3.07 Å. An atom is disturbed if its neighbours lie, as a root mean square, over a tenth of the shortest bond from their places in either grain.", "lattice_constants_A": [3.235, 3.235, 3.181], "energy_J_m2": 1.899, "excess_volume_A3_per_A2": 0.29, "repeat's_area_A2": 57.7, "the_boundary's_plane_is": "no mirror or glide plane", "disturbed_atoms_per_nm2": 34.7, "net_bonds_missing_per_nm2": 6.9, "shortest_distances_A": {"bicrystal": {"Mo–Mo": 2.82, "Mo–P": 2.33, "P–P": 2.42}, "bulk": {"Mo–Mo": 3.18, "Mo–P": 2.45, "P–P": 3.18}}}, "its_electrons": {"method": "r²SCAN", "percent_reflected_at_0.15_eV_below_the_Fermi_level_at_it_and_0.15_eV_above": [58, 58, 59], "least_and_most_Bader_charge_e": {"between_the_crystals": {"Mo": [0.71, 0.83], "P": [-0.87, -0.65]}, "in_the_lower_crystal": {"Mo": 0.81, "P": -0.81}}}, "structure": {"repeat_in_the_plane_A": [[5.6036, 0.0, 0.0], [-2.8018, 10.2908, 0.0]], "lower_crystal": {"fills_the_heights_below_A": 2.891, "vectors_A": [[5.6036, 0.0, 0.0], [2.8018, 10.2908, 0.0], [0.0, -4.5097, 0.5001]], "atoms_A": [["Mo", 5.0, 0.826, 3.516], ["P", 4.066, 1.114, 5.766]]}, "atoms_between_A": [["Mo", -0.605, 5.338, 3.02], ["P", 4.066, 3.083, 3.262], ["Mo", 5.001, 0.821, 3.51], ["P", 1.263, 8.857, 3.767], ["Mo", 2.199, 6.61, 4.022], ["P", 1.266, 4.359, 4.268], ["Mo", 2.197, 2.092, 4.511], ["P", -1.543, 10.123, 4.753], ["Mo", -0.604, 7.873, 5.024], ["P", -1.534, 5.622, 5.284], ["Mo", -0.602, 3.369, 5.507], ["P", 4.069, 1.109, 5.744], ["Mo", 2.198, 9.144, 6.018], ["P", 1.269, 6.889, 6.292], ["Mo", 2.192, 4.643, 6.512], ["P", 1.269, 2.382, 6.75], ["Mo", 2.197, 0.096, 6.992], ["P", -1.543, 8.132, 7.303], ["Mo", -0.612, 5.901, 7.542], ["P", 4.065, 3.648, 7.765], ["Mo", 5.013, 1.373, 7.955], ["P", 1.228, 9.396, 8.255], ["Mo", 2.197, 7.172, 8.552], ["P", 1.261, 4.917, 8.798], ["Mo", 2.182, 2.668, 8.955], ["P", 1.255, 0.321, 9.205], ["Mo", -0.602, 8.382, 9.582], ["P", -1.547, 6.235, 9.87], ["Mo", -0.627, 3.954, 10.032], ["P", 4.105, 1.702, 10.192], ["Mo", 2.249, 9.633, 10.39], ["Mo", 2.174, 5.139, 11.006], ["P", 1.272, 7.414, 11.063], ["P", 1.178, 2.861, 11.266], ["Mo", 2.218, 0.687, 11.296], ["P", 4.509, 0.592, 12.308], ["P", -1.199, 5.157, 12.347], ["Mo", 3.509, 2.895, 12.486], ["Mo", 3.331, 7.411, 12.735], ["P", -1.281, 9.596, 13.035], ["Mo", 0.646, 1.734, 13.444], ["P", 1.579, 4.038, 13.481], ["Mo", 0.612, 6.227, 13.689], ["P", 1.508, 8.471, 14.028], ["Mo", 3.381, 0.378, 14.356], ["P", 4.357, 2.708, 14.645], ["Mo", 3.43, 4.992, 14.781], ["P", -1.263, 7.199, 14.973], ["Mo", -2.211, 9.446, 15.309], ["P", 1.526, 1.432, 15.632], ["Mo", 0.619, 3.71, 15.811], ["P", 1.541, 5.941, 15.999], ["Mo", 0.607, 8.172, 16.286], ["P", 4.344, 0.129, 16.588], ["Mo", 3.406, 2.39, 16.84], ["P", -1.272, 4.679, 17.031], ["Mo", 3.41, 6.932, 17.282], ["P", -1.262, 9.163, 17.555], ["Mo", 0.598, 1.127, 17.834], ["P", 1.526, 3.4, 18.055], ["Mo", 0.605, 5.658, 18.293], ["P", 1.542, 7.893, 18.547], ["Mo", 0.6, 10.146, 18.815], ["P", 4.34, 2.124, 19.074], ["Mo", 3.407, 4.382, 19.296], ["P", -1.265, 6.636, 19.543], ["Mo", -2.199, 8.886, 19.803], ["P", 1.541, 0.85, 20.072], ["Mo", 0.604, 3.11, 20.309], ["P", 1.537, 5.365, 20.548]], "upper_crystal": {"fills_the_heights_above_A": 20.681, "vectors_A": [[-5.6036, 0.0, 0.0], [-2.8018, -10.2908, 0.0], [0.0, 4.5097, 0.5001]], "atoms_A": [["Mo", -2.199, 9.464, 15.305], ["P", -1.265, 9.177, 17.556]]}}, "run_times": ["r²SCAN relaxation between two leads, in our DFT code (126 atoms): 261 s on 32 vCPUs (Intel Xeon).", "r²SCAN transmission in our DFT code (190 atoms): 162 s on one H100.", "PBEsol transmission in our DFT code (190 atoms): 120 s on one H100.", "LAK transmission in our DFT code (190 atoms): 196 s on one H100."]}